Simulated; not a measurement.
{"formula": "Rb2CdNpO6", "space_group": "Fm-3m", "property": "orbital make-up of the electronic states", "method": {"name": "r²SCAN, with Löwdin's projections of the states", "program": "our DFT code", "known_error": "In our tests on 61 crystals, our DFT code and VASP agreed within 0.05 eV on a centre and 1 point on a share nine times in ten, but another choice of orbitals often changes a share by 10 to 60% of itself, and typically moves a centre by 0.1 eV, or by 0.3 for an early metal's d and 0.7 for a metal's p."}, "notes": ["Our DFT code projects the states on free atoms' orbitals, made orthogonal by Löwdin's method, and our own script averages over energy, so counts and shares are approximate.", "A shell's centre is the mean energy of the middle 80% of its filled states, over all its element's atoms, and its marks are the means around their 10% and 90% points. Its count includes its share of the bonds, so a formally empty shell has one too.", "What a shell has below the lowest energy that is counted, as in the 2s bands of N, O and F, is left out, so its count can be short.", "In our tests against measurement (in arXiv:1505.05245 and arXiv:2007.11150), r²SCAN put the d states of Zn and Cd 1.6 to 3.2 eV too high.", "Energies are from the Fermi level, and states are counted down to −12 eV, or −17 for Rb 4p and Cd 4d. A shell may have gaps between its marks, so its centre is a mean and needn't be a level. Weight in a distant band can pull a mark far out, and the centre too.", "In reality the 5f states of Np are much changed by spin–orbit coupling and by correlation, which are left out, so their figures are only a rough guide.", "Densities of states are of both spins, and are converged to about 5%, except beside narrow peaks and in dips. Those at the Fermi level are averaged over about 0.1 eV, so beside a steep edge they take in its tail.", "The empty d shell of Rb isn't projected on, though those of Ca, Sr and Ba are. So the other atoms' figures take in part of that weight, and can read up to about a fifth higher than they would beside one of those three.", "The rest of the states lies in shells that aren't named, such as most elements' outer s, or in no orbital, as between the atoms. Most metals' empty p shells aren't projected on, so their neighbours' counts and shares take in part of that weight.", "The d shell of Np is wide enough to take in part of the neighbours' states, so its weight in the filled states and at the Fermi level can be too high.", "These states are calculated without spin–orbit coupling, which would split Rb 4p.", "The remaining notes are on the crystal's structure and ground state.", "Without a U, r²SCAN can turn an insulating oxide or halide with moments into a metal.", "r²SCAN can give a metal moments that are too large, or that the real one lacks, and can choose the wrong order."], "caution": "The crystal's structure or ground state is in some doubt; see the notes after the results.", "values": {"filled_shells": {"Rb 4p": {"electrons_per_atom": 5.9, "centre_eV": -8.72, "lower_mark_eV": -8.9, "upper_mark_eV": -8.2}, "Cd 4d": {"electrons_per_atom": 9.9, "centre_eV": -6.66, "lower_mark_eV": -6.9, "upper_mark_eV": -5.5}, "Np 6d": {"electrons_per_atom": 1.8, "centre_eV": -3.15, "lower_mark_eV": -6.0, "upper_mark_eV": -2.6}, "Np 5f": {"electrons_per_atom": 3.6, "centre_eV": -2.24, "lower_mark_eV": -3.1, "upper_mark_eV": -1.2}, "O 2p": {"electrons_per_atom": 4.7, "centre_eV": -2.0, "lower_mark_eV": -3.9, "upper_mark_eV": -0.4}}, "states_at_the_fermi_level_per_eV_per_atom": 0.46, "mean_states_per_eV_per_atom_in_ranges_from_the_fermi_level": {"−1.5 to 0 eV": 0.76, "−0.3 to 0 eV": 0.66, "0 to 0.3 eV": 0.33, "0 to 1.5 eV": 0.2}, "shares_at_the_fermi_level_percent": {"O 2p": 79, "Np 5f": 10, "Cd 4d": 2, "the rest": 8}, "states_at_the_fermi_level_per_eV_per_atom_of_its_element": {"Cd 4d": 0.1, "Np 6d": 0.007, "Np 5f": 0.46, "O 2p": 0.61}}, "structure": {"cell": {"a": 8.551}, "sites": [["Rb", "8c", 0.25, 0.25, 0.25], ["Cd", "4a", 0, 0, 0], ["Np", "4b", 0.5, 0.5, 0.5], ["O", "24e", 0.2674, 0, 0]], "relaxed_in": "r²SCAN", "starting_structure": "a calculated one from the Alexandria database"}, "ground_state": {"method": "r²SCAN", "program": "our DFT code", "energy_above_hull_meV_per_atom": 105, "magnetic_order": "ferromagnetic", "kind_of_order_is_decided_in_this_method": false}, "notes_on_the_results": {"notes": ["Within 1.5 eV of the Fermi level the density of states, per eV and atom and averaged over about 0.1 eV, is highest (1.22) at −0.70 eV. It stays above half of that from −1.08 to −0.08 eV. Unaveraged, it is under 0.002, as in a gap or a very light band, from about +0.28 to +1.08 eV.", "The remaining notes are on the crystal's structure and ground state.", "The magnetic order is undecided, since the lowest states are too close to rank with confidence.", "Spin–orbit coupling takes the ground state's density of states at the Fermi level from 0.46 to 0.56 per eV per atom."]}, "run_times": {"this_property": ["Our DFT code, r²SCAN single point with density of states (10 atoms, 7×7×7 k-mesh, 13×13×13 k-mesh for the density of states, spin-polarised): 17 s on 16 vCPUs (Intel Xeon)."]}}